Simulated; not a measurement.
{"formula": "CuNiFeTe3", "space_group": "P2_1/m", "property": "band gap", "method": {"name": "HSE06, without phonons or spin–orbit coupling", "program": "dft", "known_error": "In our tests HSE06 left no gap in two magnets that are measured to have one of about 1 eV or more."}, "notes": ["The calculation keeps the crystal's symmetry, so it could miss a gap that needs orbitals or charges to order, or atoms to pair.", "The remaining notes are on the crystal's structure and ground state.", "A non-collinear magnetic order, of which none was calculated, may be lower.", "r²SCAN+rVV10 can give a metal moments that are too large, or that the real one lacks, and can choose the wrong order."], "caution": "The crystal's structure or ground state is in some doubt; see the notes after the results.", "structure": {"cell": {"a": 7.392, "b": 3.741, "c": 10.015, "beta": 105.79}, "sites": [["Cu", "2e", 0.0974, 0.25, 0.0809], ["Ni", "2e", 0.5404, 0.25, 0.427], ["Fe", "2e", 0.6946, 0.25, 0.6973], ["Te", "2e", 0.0636, 0.25, 0.8164], ["Te", "2e", 0.2309, 0.25, 0.493], ["Te", "2e", 0.456, 0.25, 0.1695]], "relaxed_in": "r²SCAN+rVV10", "starting_structure": "a calculated one from the Open Quantum Materials Database"}, "values": {"band_gap_eV": 0.0}, "ground_state": {"method": "r²SCAN+rVV10", "program": "dft", "energy_above_hull_meV_per_atom": 43, "band_gap_eV": 0.0, "band_gap_with_spin_orbit_eV": 0.0, "magnetic_order": "antiferromagnetic"}, "notes_on_the_results": {"notes": ["The remaining notes are on the crystal's structure and ground state.", "In its magnetic order, a distortion strains the crystal by up to 0.7% and shifts atoms by up to 0.03 Å, which is averaged out in the structure that is given."]}, "run_times": {"this_property": ["HSE06 single point with band energies, 2 runs (24 atoms, 24 k-points, bands at 9 k-points, spin-polarised): 2.4 to 3.9 min each on 32 vCPUs (Intel Xeon).", "PBEsol+U single point, 2 runs (24 atoms, 6 k-points, spin-polarised): 39 to 44 s each on 4 vCPUs (Intel Xeon).", "PBEsol+U search for the lowest filling of the orbitals (24 atoms, 6 k-points, spin-polarised, light settings): 12 min on 4 vCPUs (Intel Xeon).", "Together these used 4.3 vCPU-hours."]}}